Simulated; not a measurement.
{"series": "Co–Co pairs in conductors", "what_changes": "the host", "about": "These values are gathered from the members' own records, and the series may have further members that aren't given here. A pair of members is compared in the methods that have both. The methods disagree on it if two put it in opposite orders, each by more than any stated margin, and it's otherwise too close to tell if one is within that margin. Signs are counted likewise. A percentage is null where the mean size is within the margin. Agreement between methods doesn't show that they're right.", "quantities": [{"quantity": "the greatest binding energy among the forms calculated, positive where the two attract, in eV", "methods_and_checks": ["Plane-wave PAW DFT in VASP 6.6.1, at 0 K and with no zero-point energy, in one periodic supercell of the ideal crystal. The learned potential PET-MAD proposed starts, and r²SCAN relaxed them. PBEsol and RPBE are single points on those structures, scaled to each one's own volume, and might themselves prefer others. All three share r²SCAN's corrections for a denser k-mesh and for elastic images. Against five measured pairs of substitutional metals in Cu and Ag, r²SCAN's mean error is 0.03 eV (29%), and it missed our mark on their differences, so close members may be out of order. It binds six measured pairs with interstitial guests in Nb and Ta 8 to 80% too weakly, which met our mark for two interstitials, and missed it for an interstitial with a substitutional guest. Compounds haven't been checked. In three tests in Al and Cu, a larger cell moved r²SCAN's values by 0.001 to 0.08 eV (2 to 60%)."], "members": [{"member": "Cu, with Co (in place of Cu)", "note": "r²SCAN's are 2.52 Å apart. Its own record lists doubts.", "r²SCAN": 0.027, "PBEsol": 0.179, "RPBE": 0.175}, {"member": "CuAl₂, with Co (in place of Cu)", "note": "r²SCAN's are 4.82 Å apart. Its own record lists doubts.", "r²SCAN": 0.035, "PBEsol": 0.024, "RPBE": 0.018}], "agreement": {"margin": 0.02, "all methods": {"on_each_member's_sign": {"agree": 1, "disagree": 0, "too_close_to_tell": 1}, "on_each_pair's_order": {"agree": 0, "disagree": 0, "too_close_to_tell": 1}}, "PBEsol against r²SCAN": {"on_each_member's_sign": {"agree": 2, "disagree": 0}, "on_each_pair's_order": {"agree": 0, "disagree": 0, "too_close_to_tell": 1}, "mean_difference": 0.0705, "mean_absolute_difference_as_percent_of_the_mean_size": 262.9, "mean_absolute_difference_in_changes_between_members_as_percent_of_their_mean_size": null}, "RPBE against r²SCAN": {"on_each_member's_sign": {"agree": 1, "disagree": 0, "too_close_to_tell": 1}, "on_each_pair's_order": {"agree": 0, "disagree": 0, "too_close_to_tell": 1}, "mean_difference": 0.0655, "mean_absolute_difference_as_percent_of_the_mean_size": 266.1, "mean_absolute_difference_in_changes_between_members_as_percent_of_their_mean_size": null}}}, {"quantity": "the binding energy of the closest form calculated (r²SCAN's lowest of any within 0.15 Å of the least distance), positive where the two attract, in eV", "methods_and_checks": ["Plane-wave PAW DFT in VASP 6.6.1, at 0 K and with no zero-point energy, in one periodic supercell of the ideal crystal. The learned potential PET-MAD proposed starts, and r²SCAN relaxed them. PBEsol and RPBE are single points on those structures, scaled to each one's own volume, and might themselves prefer others. All three share r²SCAN's corrections for a denser k-mesh and for elastic images. Against five measured pairs of substitutional metals in Cu and Ag, r²SCAN's mean error is 0.03 eV (29%), and it missed our mark on their differences, so close members may be out of order. It binds six measured pairs with interstitial guests in Nb and Ta 8 to 80% too weakly, which met our mark for two interstitials, and missed it for an interstitial with a substitutional guest. Compounds haven't been checked. In three tests in Al and Cu, a larger cell moved r²SCAN's values by 0.001 to 0.08 eV (2 to 60%)."], "members": [{"member": "Cu, with Co (in place of Cu)", "note": "r²SCAN's are 2.52 Å apart. Its own record lists doubts.", "r²SCAN": 0.027, "PBEsol": 0.179, "RPBE": 0.175}, {"member": "CuAl₂, with Co (in place of Cu)", "note": "r²SCAN's are 2.49 Å apart. Its own record lists doubts.", "r²SCAN": -0.049, "PBEsol": -0.056, "RPBE": -0.046}], "agreement": {"margin": 0.02, "all methods": {"on_each_member's_sign": {"agree": 2, "disagree": 0}, "on_each_pair's_order": {"agree": 1, "disagree": 0}}, "PBEsol against r²SCAN": {"on_each_member's_sign": {"agree": 2, "disagree": 0}, "on_each_pair's_order": {"agree": 1, "disagree": 0}, "mean_difference": 0.0725, "mean_absolute_difference_as_percent_of_the_mean_size": 209.2, "mean_absolute_difference_in_changes_between_members_as_percent_of_their_mean_size": 209.2}, "RPBE against r²SCAN": {"on_each_member's_sign": {"agree": 2, "disagree": 0}, "on_each_pair's_order": {"agree": 1, "disagree": 0}, "mean_difference": 0.0755, "mean_absolute_difference_as_percent_of_the_mean_size": 198.7, "mean_absolute_difference_in_changes_between_members_as_percent_of_their_mean_size": 190.8}}}]}